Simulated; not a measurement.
{"formula": "ZnIn2SnP4", "space_group": "I-42m", "property": "vacancy", "of": {"defect": "P vacancy", "charge": 0}, "method": {"name": "r²SCAN supercell, relaxed in a fixed cell", "program": "dft", "known_error": "In 25 pure metals the vacancy's energy was 0.3 eV from the measured one on average and up to 1.1 eV off, and five vacancies other than O's in compounds with a gap were 0.2 to 1.1 eV too low; no alloy or metallic compound was checked, and of magnetic compounds only two oxides, whose O vacancies were 0.3 and 0.9 eV too high."}, "notes": ["It is in a supercell of 64 atoms that repeats every 11.6 Å.", "In the compound the chemical potential of P is at most its element's, and wherever it is lower, the vacancy costs less by as much.", "Only the neutral defect was calculated, though in a crystal with a gap a charged one may cost less.", "The values leave out spin–orbit coupling."], "values": {"formation_energy_with_its_atom_put_in_its_element_eV": 2.29, "the_same_with_no_atom_moved_eV": 2.96, "element_as": "black P (space group Cmce; measured enthalpies usually start from red P or else from white P, which lies higher)", "change_of_net_moment_muB": 1.0}, "structure": {"cell": {"a": 5.775, "c": 11.587}, "sites": [["Zn", "2a", 0, 0, 0], ["In", "4d", 0, 0.5, 0.25], ["Sn", "2b", 0, 0, 0.5], ["P", "8i", 0.2401, 0.2401, 0.1189]], "relaxed_in": "r²SCAN", "starting_structure": "a calculated one, made by putting other elements into a structure from the Materials Project or the Crystallography Open Database and relaxing it with the learned potential PET-OMat"}, "ground_state": {"method": "r²SCAN", "program": "dft", "energy_above_hull_meV_per_atom": 8, "magnetic_order": "none"}, "notes_on_the_results": {"notes": ["Relaxing moves the nearest atoms: 1 Zn by 0.48 Å outwards; 1 Sn by 0.19 Å inwards; 2 In by 0.36 Å inwards. The only distance that shortens by 0.4 Å or more, to under 3.6 Å, is In–In, from 4.08 to 3.23 Å.", "The crystal's gap in r²SCAN is 1.08 eV, and the vacancy leaves 1.0 electrons in it, about 0.3 eV above the valence band, and 1.0 empty states in it, about 0.8 eV above the valence band.", "A learned potential (PET-OMat) gave DFT its first guess, and found no other low minimum by pushing the atoms around this vacancy. From the undistorted crystal, DFT reached the same energy.", "The remaining notes are on the crystal's structure and ground state.", "At its size, the gap in r²SCAN is typically 20 to 40% too narrow, by our tests, and can be under half the real one."]}, "run_times": {"this_property": ["The learned potential PET-OMat, relaxations of a supercell with a vacancy (63 atoms, 1 defect position): 24 s on 16 vCPUs (Intel Xeon).", "r²SCAN relaxation in a fixed cell, 5 runs (9 k-points): from 33 s (64 atoms, 4 steps) to 68 s (63 atoms, spin-polarised, 4 steps) on 16 vCPUs (AMD EPYC), summing to 3.9 min.", "r²SCAN single point, 6 runs (63 atoms, spin-polarised): from 39 s (9 k-points) to 78 s (16 k-points) on 16 vCPUs (AMD EPYC), summing to 5.0 min.", "r²SCAN single point, 2 runs (8 atoms): 6 s (72 k-points) and 9 s (128 k-points) on 4 vCPUs (AMD EPYC).", "Together these used 2.5 vCPU-hours.", "Its runs, timed or not, include those on the perfect crystal, but not any shared ones behind its element's energy."]}}